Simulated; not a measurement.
{"film": "amorphous Na₂Si₂O₅", "gas": "Ar", "method": "Plane-wave PAW DFT in VASP 6.6.1, at Γ, in fixed periodic cells with one neutral molecule or atom of the gas. The learned potential PET-MAD-S 1.6, with D3, proposed the sites and paths, and chose the optimiser's steps. Any structure here was then relaxed on r²SCAN+rVV10's own forces, with a cutoff of 400 eV and VASP's standard PAW datasets for most non-metals. Those settings also gave the vibrations, and leave multiple bonds such as N₂'s about 1% too long. Energies are single points at those structures, with more accurate datasets and a cutoff of 600 eV, in r²SCAN+rVV10, rev-vdW-DF2, PBE0-D3(BJ) and r²SCAN. The last lacks long-range dispersion, and any of them may prefer another site or path than the first's. Spin is assumed to be absent. Energies have no zero-point or thermal term, unless they say so.", "cells": "The film is modelled by 6 periodic cells, with no surface, which were chosen from 8 for a low energy, a wide gap and few dangling bonds. First the learned potential PET-MAD-S 1.6 quenched them from the melt at a median of about 70 K/ps, with springs to keep hot anions from pairing. r²SCAN, in an earlier build of our DFT code, then aged each by keeping whichever of over 100 local disturbances lowered it, and r²SCAN+rVV10 relaxed it to zero stress. This case tried 5 of them, with their atoms relaxed again in VASP.", "check_against_measurements": "This case has no verdict of its own. r²SCAN+rVV10's medians, with zero-point energy, were compared with measurements by marks that were set beforehand. Plain, melt-quenched amorphous SiO₂ passes, against silica glass. For He, Ne, H₂, O₂, Ar and N₂ the barriers to diffusion are off by 0.11 eV (14%) on average, and the permeabilities, at 200 to 1,000 °C, by a factor of 5. With Kr too, the permeabilities' activation energies are off by 0.16 eV (19%). Ar's barriers are too high, and O₂'s and N₂'s too low. SiO₂ of ordinary density that was built by bond switching is too open: its permeabilities are about 30 times too high, and their activation energies just miss their mark of 25%. A looser set of four barriers to diffusion, whose real films may differ from these cells, is off by 44%, and misses its mark of 35%. He's in amorphous ZrSiO₄ is within 1%, and water's is too low by under 10% in SiO₂ and by about a quarter in porous SiCOH, but H₂'s in hydrogenated carbon is six times too high. Against membranes that probably have pores or defects, with no mark, the activation energies of He and H₂ in SiC:H are six to eight times too high, and in the most methylated SiCOH, He's is about 20% too high and CO₂'s a third of the measured one. So a deposited film may pass a gas far more easily than these cells do.", "known_errors": "These are of the barrier to permeation in r²SCAN+rVV10, with percentages of the values' mean size. A case's cells scatter by 0.42 eV (37%) on average, as a standard deviation, so a median of five is itself rough. In cells of 22 films, nearly all of light elements, eight k-points or single points in a second code (our DFT code) each moved it by under 0.01 eV (under 1%) on average. Relaxing at the final settings moved it by 0.02 eV (1%), mostly through one cell that fell by a fifth. In the learned potential, eight copies of the cell with one molecule lowered it by 0.04 eV (3%) on average, and by up to 0.12 eV, in the 20 that converged. A harder search from another seed gave the same value, to 0.03 eV, in 24 of 28 cells, a lower one in two, a higher one in one, and no path in one. ", "film_alone": {"atoms_in_a_cell": {"Na": 24, "O": 60, "Si": 24}, "density_g_per_cm3": 2.49, "median_gap_at_Γ_eV": {"r²SCAN+rVV10": 4.05, "rev-vdW-DF2": 3.43, "PBE0-D3(BJ)": 6.0, "r²SCAN": 4.17}}, "definitions": "A cell's path is the lowest that was found on which the gas can go on without end, in any one direction, through the periodic film. A window is a narrow place between two voids, and a top is a maximum of the energy along a path. The barrier to permeation is the highest top's energy minus the free gas's, and is negative where the whole path lies below that. The barrier to diffusion is that top's energy minus the cell's lowest site's, for a gas that has come to equilibrium among the sites. The gas has to stay whole, with no new covalent bond, though it may bind to a metal's ion, and H₂O, NH₃, HF and H₂ to any cation. Nothing here includes pinholes, cracks, grain boundaries, pores wider than a cell or transport after a reaction, any of which can carry far more in a real film. The potential searched the windows, dropping any hop in which the gas reacts, and it alone shows that a path joins up. DFT converged those of its tops that could be the highest, and their rivals, and then relaxed to both sides of the highest. A ring is a loop of the film's bonds at that top. The gas is followed in straight lines from the top to the minima on both sides, and may cross the smallest ring well before or after the top, which counts only if that ring is still whole. A larger ring is also named if one was found around the gas at the top. A top's lowest vibration is taken for the one along the path, and is left out. The gas's vibrations are harmonic, with the film held. One whose force constant is negative or under 0.05 eV/Å² is listed as soft, and is raised to that wherever it's used. The film's strain energy is that of its atoms as they stand, with the gas taken away, minus the relaxed film's. Two of the film's atoms count as bonded up to 0.33 Å beyond their covalent radii's sum, but not a metal to a metal, Si or Ge, nor two cations that only share an edge. A bond is listed as broken or made only if their distance also changes by more than 0.5 Å.", "cells_with_a_value": 5, "median_barrier_to_permeation_eV": {"r²SCAN+rVV10": 1.65, "rev-vdW-DF2": 1.85, "PBE0-D3(BJ)": 1.67, "r²SCAN": 1.89}, "methods_with_dispersion_agree_on_that": {"on_the_sign": true, "spread_eV": 0.2, "as_a_percent_of_r²SCAN+rVV10's": 12}, "median_barrier_to_diffusion_eV": {"r²SCAN+rVV10": 1.58, "rev-vdW-DF2": 1.53, "PBE0-D3(BJ)": 1.58, "r²SCAN": 1.59}, "r²SCAN+rVV10's_medians_with_the_gas's_zero-point_energy_eV": {"permeation": 1.68, "diffusion": 1.58}, "rough_permeability": {"about": "By transition-state theory at each cell's highest top alone: (kT/h) × (q_top/q_gas) × exp(−E/kT) × L²/(3V) ÷ RT. E is the barrier to permeation with no zero-point energy, L the path's repeat and V the cell's volume. q_top is the partition function of the gas's vibrations there, less the lowest, and q_gas the free ideal gas's in a unit volume, both from the bottoms of their wells. Every method takes r²SCAN+rVV10's vibrations. For a dilute gas, the flux through a film is this times the difference in pressure, divided by the thickness. It leaves out other paths and tops, tunnelling, the film's own motion and any change in the film on heating. It's therefore uncertain by a power of ten at best, and by many where the barrier is high, the film is cold or the cells differ.", "median_log10_of_mol_per_m_s_Pa": {"25 °C": {"r²SCAN+rVV10": -42.1, "rev-vdW-DF2": -45.7, "PBE0-D3(BJ)": -42.5, "r²SCAN": -46.2}, "200 °C": {"r²SCAN+rVV10": -31.7, "rev-vdW-DF2": -33.9, "PBE0-D3(BJ)": -31.9, "r²SCAN": -34.2}, "400 °C": {"r²SCAN+rVV10": -26.4, "rev-vdW-DF2": -28.0, "PBE0-D3(BJ)": -26.6, "r²SCAN": -28.2}}, "r²SCAN+rVV10's_in_each_cell": {"25 °C": [-42.2, -39.0, -41.5, -42.1, -44.0], "200 °C": [-31.8, -29.9, -31.3, -31.7, -33.0], "400 °C": [-26.5, -25.2, -26.1, -26.4, -27.4]}}, "by_cell": {"cell 1": {"search": "The potential tried 73 windows and relaxed 128 hops among 52 sites, in 56,557 force calls. The path repeats after 16.4 Å. DFT was run at 5 of its 9 tops, and at 4 of rival paths.", "highest_top": {"energy_above_the_free_gas_eV": {"r²SCAN+rVV10": 1.65, "rev-vdW-DF2": 1.85, "PBE0-D3(BJ)": 1.75, "r²SCAN": 1.9}, "r²SCAN+rVV10": {"it_is": "a converged saddle", "zero-point_energy_above_the_free_gas's_eV": 0.03, "gas's_wavenumbers_per_cm": [220, 250], "nearest_contacts_Å": "Ar···Na 2.53, Ar···Na 2.54, Ar···O 2.68, Ar···O 2.70, Ar···O 2.72, Ar···O 2.74", "gas's_Bader_charge": -0.03, "from_its_centre_to_the_untouched_film's_nearest_atom_Å": 2.13, "film's_largest_move_Å": "Na 0.60", "film's_strain_energy_eV": 0.75, "film's_bonds_changed": {"broken": {"Na–O": 1}}, "film's_atoms_within_4_Å_of_that_centre": "Na -2.08 -1.43 0.12; Na 1.04 -2.05 1.09; O 1.55 -0.03 2.19; O -0.12 2.13 1.66; O -0.31 0.62 -2.63; O -0.34 -2.08 -1.76; O -0.65 2.57 -0.94; Si 0.19 2.11 -2.23; Si 0.76 1.23 2.72; Si -0.46 -1.00 -2.90; O -0.99 -2.08 2.14; O 1.80 2.04 -1.83; Si -0.71 3.19 0.58; Na 3.27 0.69 0.92; O -0.40 0.71 3.81; O -3.71 -0.39 -1.17"}}, "barrier_to_diffusion_eV": {"r²SCAN+rVV10": 1.38, "rev-vdW-DF2": 1.34, "PBE0-D3(BJ)": 1.38, "r²SCAN": 1.39}, "the_step_across_that_top_in_r²SCAN+rVV10": {"gas's_move_Å": 6.2, "film's_largest_move_Å": 0.6, "smallest_ring_found_that_the_gas_passes_through": "Na₂Si₄O₆", "top_above_the_minima_on_its_two_sides,_at_the_relaxations'_settings_eV": [1.24, 1.35]}}, "cell 2": {"search": "The potential tried 72 windows and relaxed 68 hops among 41 sites, in 30,026 force calls. The path repeats after 10.6 Å. DFT was run at 1 of its 4 tops, and at 1 of rival paths.", "highest_top": {"energy_above_the_free_gas_eV": {"r²SCAN+rVV10": 1.44, "rev-vdW-DF2": 1.66, "PBE0-D3(BJ)": 1.51, "r²SCAN": 1.68}, "r²SCAN+rVV10": {"it_is": "a converged saddle", "zero-point_energy_above_the_free_gas's_eV": 0.03, "gas's_wavenumbers_per_cm": [150, 260], "nearest_contacts_Å": "Ar···O 2.60, Ar···O 2.64, Ar···O 2.71, Ar···Na 2.73, Ar···O 2.74, Ar···Na 2.97", "gas's_Bader_charge": -0.02, "from_its_centre_to_the_untouched_film's_nearest_atom_Å": 1.3, "film's_largest_move_Å": "Na 2.04", "film's_strain_energy_eV": 0.72, "part_of_that_which_stays_once_the_film_is_relaxed_without_the_gas_eV": 0.1, "film's_bonds_changed": {"broken": {"Na–O": 6}, "made": {"Na–O": 6}}, "film's_atoms_within_4_Å_of_that_centre": "O 0.50 -0.65 2.47; O -0.20 1.12 -2.39; O -0.91 2.55 -0.14; Na -2.40 -0.84 -1.00; O 1.15 -2.42 0.57; Na 1.15 2.67 0.64; Si -1.27 2.19 -1.63; Si 0.46 -2.22 2.04; O -0.65 -2.63 -1.49; Si 0.85 -2.82 -1.01; O -1.17 -2.48 1.83; O 1.87 -2.00 -1.99; O 3.00 0.34 -1.60; O -2.71 1.51 -1.86; Na -1.00 -1.25 -3.45; Si 0.92 1.45 -3.49; Si 2.63 -0.80 -2.76; Si 1.06 0.11 3.77; Na -3.47 1.92 0.32"}}, "barrier_to_diffusion_eV": {"r²SCAN+rVV10": 1.38, "rev-vdW-DF2": 1.47, "PBE0-D3(BJ)": 1.36, "r²SCAN": 1.37}, "the_step_across_that_top_in_r²SCAN+rVV10": {"gas's_move_Å": 7.1, "film's_largest_move_Å": 1.1, "smallest_ring_found_that_the_gas_passes_through": "Na₂Si₅O₇", "top_above_the_minima_on_its_two_sides,_at_the_relaxations'_settings_eV": [1.29, 1.28]}}, "cell 3": {"search": "The potential tried 72 windows and relaxed 102 hops among 54 sites, in 54,175 force calls. The path repeats after 11.1 Å. DFT was run at 1 of its 5 tops, and at 1 of rival paths.", "highest_top": {"energy_above_the_free_gas_eV": {"r²SCAN+rVV10": 1.61, "rev-vdW-DF2": 1.74, "PBE0-D3(BJ)": 1.67, "r²SCAN": 1.85}, "r²SCAN+rVV10": {"it_is": "a converged saddle", "zero-point_energy_above_the_free_gas's_eV": 0.02, "gas's_wavenumbers_per_cm": [100, 200], "nearest_contacts_Å": "Ar···O 2.71, Ar···O 2.76, Ar···Na 2.76, Ar···Na 2.78, Ar···Na 2.89, Ar···O 2.96", "gas's_Bader_charge": -0.03, "from_its_centre_to_the_untouched_film's_nearest_atom_Å": 0.98, "film's_largest_move_Å": "Na 2.49", "film's_strain_energy_eV": 1.35, "part_of_that_which_stays_once_the_film_is_relaxed_without_the_gas_eV": 0.36, "film's_bonds_changed": {"broken": {"Na–O": 9}, "made": {"Na–O": 4}}, "film's_atoms_within_4_Å_of_that_centre": "O -0.23 -0.69 -2.61; O 0.79 1.99 1.73; Na 2.52 1.02 0.50; Na 0.57 -0.62 2.65; Na -1.82 -2.24 -0.29; O -2.61 -0.46 -1.33; O 1.98 -2.20 0.36; O -1.73 -1.26 2.23; Si -1.82 -0.20 -2.66; Si -0.50 2.32 2.55; Na 1.06 3.50 -0.05; O 2.80 -0.61 2.28; Na -3.65 0.55 0.36; O 3.37 0.52 -1.54; O -1.97 2.63 1.80; O -0.95 1.00 3.49; O -0.42 3.36 -1.77; O -1.63 1.32 -3.19; Si -2.16 -0.14 3.23; Si 2.91 -2.12 1.63; Na 3.05 -2.05 -1.45"}}, "barrier_to_diffusion_eV": {"r²SCAN+rVV10": 1.58, "rev-vdW-DF2": 1.53, "PBE0-D3(BJ)": 1.58, "r²SCAN": 1.59}, "the_step_across_that_top_in_r²SCAN+rVV10": {"gas's_move_Å": 3.4, "film's_largest_move_Å": 1.8, "smallest_ring_found_that_the_gas_passes_through": "Na₂Si₄O₆", "larger_ring_found_around_the_gas_at_the_top": "Na₄Si₃O₇", "top_above_the_minima_on_its_two_sides,_at_the_relaxations'_settings_eV": [0.46, 0.24]}}, "cell 4": {"search": "The potential tried 73 windows and relaxed 51 hops among 37 sites, in 35,022 force calls. The path repeats after 16.6 Å. DFT was run at 2 of its 6 tops, and at 6 of rival paths.", "highest_top": {"energy_above_the_free_gas_eV": {"r²SCAN+rVV10": 1.65, "rev-vdW-DF2": 1.88, "PBE0-D3(BJ)": 1.67, "r²SCAN": 1.89}, "r²SCAN+rVV10": {"it_is": "a converged saddle", "zero-point_energy_above_the_free_gas's_eV": 0.03, "gas's_wavenumbers_per_cm": [160, 270], "nearest_contacts_Å": "Ar···O 2.58, Ar···O 2.64, Ar···O 2.68, Ar···Na 2.72, Ar···O 2.76, Ar···O 2.79", "gas's_Bader_charge": -0.03, "from_its_centre_to_the_untouched_film's_nearest_atom_Å": 2.14, "film's_largest_move_Å": "O 0.50", "film's_strain_energy_eV": 0.74, "film's_bonds_changed": "none", "film's_atoms_within_4_Å_of_that_centre": "O 0.32 -1.46 -2.11; O 2.11 -1.59 0.03; O -2.49 0.89 0.46; Na -1.56 1.53 -1.61; O -0.46 1.23 2.43; O 1.00 2.55 0.55; Si 1.78 -1.83 -1.55; Si -2.05 1.02 1.97; Si 0.98 2.01 2.10; Na 1.14 -0.92 2.79; Na -3.04 -1.31 -0.19; O 2.18 1.05 2.45; Na 3.50 0.39 0.79; O -2.36 -1.53 -2.36; Si -0.99 -2.09 -2.90; O -1.29 3.50 -0.56; Si 0.19 3.80 -0.17; O 2.85 -0.93 -2.36; O -2.21 -2.65 1.64; O -2.59 -0.26 2.85; Na 1.61 0.97 -3.51"}}, "barrier_to_diffusion_eV": {"r²SCAN+rVV10": 1.9, "rev-vdW-DF2": 2.04, "PBE0-D3(BJ)": 1.91, "r²SCAN": 1.94}, "the_step_across_that_top_in_r²SCAN+rVV10": {"gas's_move_Å": 4.6, "film's_largest_move_Å": 1.3, "smallest_ring_found_that_the_gas_passes_through": "Na₂Si₄O₆", "top_above_the_minima_on_its_two_sides,_at_the_relaxations'_settings_eV": [0.78, 0.99]}}, "cell 5": {"search": "The potential tried 72 windows and relaxed 68 hops among 54 sites, in 38,644 force calls. The path repeats after 11.6 Å. DFT was run at 2 of its 6 tops, and at 1 of rival paths.", "highest_top": {"energy_above_the_free_gas_eV": {"r²SCAN+rVV10": 1.75, "rev-vdW-DF2": 1.93, "PBE0-D3(BJ)": 1.86, "r²SCAN": 2.01}, "r²SCAN+rVV10": {"it_is": "a converged saddle", "zero-point_energy_above_the_free_gas's_eV": 0.02, "gas's_wavenumbers_per_cm": [180, 220], "nearest_contacts_Å": "Ar···Na 2.58, Ar···O 2.67, Ar···Na 2.67, Ar···O 2.68, Ar···O 2.81, Ar···O 2.84", "gas's_Bader_charge": -0.03, "from_its_centre_to_the_untouched_film's_nearest_atom_Å": 1.04, "film's_largest_move_Å": "Na 1.80", "film's_strain_energy_eV": 1.15, "film's_bonds_changed": {"broken": {"Na–O": 5}, "made": {"Na–O": 4}}, "film's_atoms_within_4_Å_of_that_centre": "Na 2.50 0.06 0.61; O 2.06 -0.25 -1.68; Na -1.81 0.27 -1.94; O -2.36 -1.26 -0.16; O -1.35 0.83 2.32; O 0.92 2.17 1.59; O -0.28 -2.98 -0.72; Si -0.73 2.25 2.02; Na 0.64 -1.77 -2.60; O -1.38 2.90 0.55; Na -2.16 -1.19 2.17; Si -1.91 -2.74 -0.38; Na -3.25 0.69 0.57; Si 2.39 1.09 -2.44; Na 0.62 3.39 -1.00; O 1.09 1.91 -3.15; O -1.53 -1.50 -3.19; O 2.89 2.22 -1.33"}}, "barrier_to_diffusion_eV": {"r²SCAN+rVV10": 1.86, "rev-vdW-DF2": 1.9, "PBE0-D3(BJ)": 1.9, "r²SCAN": 1.87}, "the_step_across_that_top_in_r²SCAN+rVV10": {"gas's_move_Å": 6.2, "film's_largest_move_Å": 1.4, "smallest_ring_found_that_the_gas_passes_through": "Na₃Si₃O₆", "top_above_the_minima_on_its_two_sides,_at_the_relaxations'_settings_eV": [0.68, 1.68]}}}, "run_times": ["r²SCAN+rVV10 relaxation and vibrations of the free gas, in VASP (1 atoms): 98 s on 16 vCPUs (Intel Xeon).", "single points in r²SCAN+rVV10, then rev-vdW-DF2, then r²SCAN, then PBE0-D3(BJ), in VASP, 16 runs (1 to 109 atoms): 177 to 2,340 s each on 16 vCPUs (AMD EPYC, Intel Xeon).", "r²SCAN+rVV10 relaxation of the film alone, in VASP, 12 runs (108 atoms): 309 to 1,468 s each on 16 vCPUs (AMD EPYC, Intel Xeon).", "the search for sites and paths with the learned potential PET-MAD-S 1.6, 5 runs (109 atoms): 3,904 to 9,146 s each on 16 vCPUs (AMD EPYC, Intel Xeon).", "r²SCAN+rVV10 relaxation of the gas at a site, in VASP, 15 runs (109 atoms): 269 to 638 s each on 16 vCPUs (AMD EPYC, Intel Xeon).", "r²SCAN+rVV10 search for the saddle at a top, in VASP, 24 runs (109 atoms): 741 to 6,866 s each on 16 vCPUs (AMD EPYC, Intel Xeon).", "r²SCAN+rVV10 relaxations from both sides of the highest top, in VASP, 5 runs (109 atoms): 2,330 to 3,849 s each on 16 vCPUs (AMD EPYC, Intel Xeon).", "single points in r²SCAN+rVV10, in VASP, 10 runs (108 atoms): 297 to 574 s each on 16 vCPUs (AMD EPYC, Intel Xeon).", "r²SCAN+rVV10 vibrations of the gas in the held film, in VASP, 10 runs (109 atoms): 524 to 1,552 s each on 16 vCPUs (AMD EPYC, Intel Xeon)."]}